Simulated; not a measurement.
{"formula": "PdAg8", "space_group": "I4/mmm", "property": "orbital make-up of the electronic states", "method": {"name": "r²SCAN, with Löwdin's projections of the states", "program": "our DFT code", "known_error": "In our tests on 61 crystals, our DFT code and VASP agreed within 0.05 eV on a centre and 1 point on a share nine times in ten, but another choice of orbitals often changes a share by 10 to 60% of itself, and typically moves a centre by 0.1 eV, or by 0.3 for an early metal's d and 0.7 for a metal's p."}, "notes": ["Our DFT code projects the states on free atoms' orbitals, made orthogonal by Löwdin's method, and our own script averages over energy, so counts and shares are approximate.", "A shell's centre is the mean energy of the middle 80% of its filled states, over all its element's atoms, and its marks are the means around their 10% and 90% points. Its count includes its share of the bonds, so a formally empty shell has one too.", "Energies are from the Fermi level, and states are counted down to −12 eV. A shell may have gaps between its marks, so its centre is a mean and needn't be a level. Weight in a distant band can pull a mark far out, and the centre too.", "Densities of states are of both spins, and are converged to about 5%, except beside narrow peaks and in dips. Those at the Fermi level are averaged over about 0.1 eV, so beside a steep edge they take in its tail."], "caution": "Some of these results are doubtful; see the notes after them.", "structure": {"cell": {"a": 8.666, "c": 4.066}, "sites": [["Pd", "2a", 0, 0, 0], ["Ag", "8h", 0.3349, 0.3349, 0], ["Ag", "8i", 0.3317, 0, 0]], "relaxed_in": "r²SCAN", "starting_structure": "a calculated one from the Alexandria database"}, "values": {"filled_shells": {"Pd 4d": {"electrons_per_atom": 9.6, "centre_eV": -2.16, "lower_mark_eV": -4.7, "upper_mark_eV": -1.4}, "Ag 4d": {"electrons_per_atom": 9.9, "centre_eV": -4.67, "lower_mark_eV": -6.1, "upper_mark_eV": -3.2}}, "states_at_the_fermi_level_per_eV_per_atom": 0.24, "mean_states_per_eV_per_atom_in_ranges_from_the_fermi_level": {"−1.5 to 0 eV": 0.31, "−0.3 to 0 eV": 0.25, "0 to 0.3 eV": 0.23, "0 to 1.5 eV": 0.25}, "shares_at_the_fermi_level_percent": {"Ag 4d": 14, "Pd 4d": 7, "the rest": 79}, "states_at_the_fermi_level_per_eV_per_atom_of_its_element": {"Pd 4d": 0.16, "Ag 4d": 0.037}}, "ground_state": {"method": "r²SCAN", "program": "our DFT code", "energy_above_hull_meV_per_atom": 2, "magnetic_order": "none"}, "notes_on_the_results": {"notes": ["Within 1.5 eV of the Fermi level the density of states, per eV and atom and averaged over about 0.1 eV, is highest (0.74) at the lower end of that range. Within 1.5 eV of the Fermi level it is lowest (0.22) at +0.15 eV.", "The rest of the states lies in shells that aren't named, such as most elements' outer s, or in no orbital, as between the atoms. At the Fermi level it is so large that the named shells are a poor description. Most metals' empty p shells aren't projected on, so their neighbours' counts and shares take in part of that weight."]}, "run_times": {"this_property": ["Our DFT code, r²SCAN single point with density of states (9 atoms, 10×10×10 k-mesh, 18×18×18 k-mesh for the density of states): 38 s on 16 vCPUs (AMD EPYC)."]}}